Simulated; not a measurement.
{"material": "amorphous Si₆₈Y₂₀B₁₂ oxynitride with 60% N", "nominal_atomic_percent": {"B": 4.97, "N": 35.16, "O": 23.44, "Si": 28.15, "Y": 8.28}, "how_its_cells_were_made": "The learned potential PET-MAD-S 1.6 cooled 6 melts of about 100 atoms (starting temperature 4200 to 4400 K) at 110 to 120 K/ps, with its pressure corrected to DFT's, to 45% of their starting temperature, and then to 300 K in a few ps. VASP, in r²SCAN+rVV10 without spin, then relaxed each glass's atoms and volume at 0 K. Springs kept the hot anions from pairing. So fast a quench leaves more disorder than a real glass has, and the composition may really crystallise or unmix.", "caution": "Some of these results are doubtful; see the notes after them.", "cell": "Number 4 of 6. One cell's values scatter about the glass's.", "atoms_in_the_cell": {"B": 5, "N": 35, "O": 23, "Si": 28, "Y": 8}, "structure": {"method": "A learned potential's quench, last relaxed in r²SCAN+rVV10 by our DFT code.", "cubic_cell_side_angstrom": 10.73, "positions_angstrom": {"B": [[0.62, 9.74, 7.8], [6.58, 10.22, 6.4], [1.89, 8.32, 5.12], [2.34, 4.39, 2.48], [5.41, 3.43, 5.07]], "N": [[8.51, 0.68, 1.63], [0.08, 1.76, 0.92], [8.77, 8.7, 3.41], [6.43, 4.38, 4.63], [3.58, 4.88, 2.06], [10.15, 0.42, 3.57], [5.19, 10.72, 6.27], [6.2, 2.49, 2.67], [1.42, 6.34, 8.52], [2.21, 1.73, 2.66], [2.58, 4.64, 6.62], [4.04, 3.23, 4.62], [7.15, 2.41, 10.64], [7.94, 4.11, 2.08], [9.82, 6.49, 1.86], [4.11, 6.09, 4.83], [0.21, 9.57, 1.75], [3.32, 8.86, 5.17], [1.61, 7.18, 0.12], [6.78, 7.14, 9.3], [3.96, 7.33, 9.95], [0.99, 8.62, 4.05], [5.83, 5.09, 0.7], [6.25, 4.33, 8.84], [3.23, 4.7, 9.93], [0.44, 2.42, 6.08], [8.68, 2.53, 4.11], [1.77, 4.64, 3.8], [2.53, 0.78, 5.19], [7.22, 0.47, 7.28], [4.93, 1.83, 8.58], [0.95, 9.12, 8.89], [7.1, 0.17, 3.86], [1.92, 7.24, 6.05], [4.36, 0.46, 3.65]], "O": [[4.86, 2.95, 0.31], [2.22, 1.08, 7.81], [2.52, 1.92, 10.51], [7.19, 10.63, 9.94], [8.4, 8.54, 0.46], [10.66, 5.13, 6.54], [7.4, 6.76, 1.97], [0.45, 10.38, 6.68], [5.03, 9.45, 8.83], [7.2, 9.15, 5.8], [1.4, 3.89, 1.52], [0.42, 3.45, 8.61], [5.85, 0.27, 1.34], [3.01, 9.73, 0.49], [9.37, 0.96, 8.97], [5.89, 2.73, 6.24], [3.31, 7.81, 2.06], [8.51, 9.14, 8.48], [8.29, 5.25, 10.55], [9.73, 7.19, 9.45], [6.0, 8.37, 3.59], [4.68, 7.31, 7.3], [8.87, 3.52, 7.47]], "Si": [[10.46, 3.57, 7.12], [3.28, 1.82, 3.96], [7.39, 3.44, 3.57], [5.8, 2.85, 9.59], [3.09, 4.71, 4.98], [6.52, 3.43, 1.24], [5.84, 0.81, 2.89], [6.71, 5.52, 9.98], [2.63, 6.21, 9.7], [5.73, 1.34, 7.18], [8.32, 8.01, 9.63], [8.48, 5.55, 1.46], [4.19, 4.5, 0.54], [8.53, 1.0, 3.42], [3.72, 7.3, 5.94], [1.4, 5.83, 6.89], [8.7, 7.83, 1.93], [1.68, 2.27, 1.11], [3.92, 10.44, 5.2], [0.58, 7.55, 9.44], [10.2, 0.38, 1.62], [7.21, 0.75, 0.55], [7.24, 9.19, 4.14], [3.07, 8.11, 0.46], [10.38, 9.44, 3.4], [5.15, 7.88, 8.81], [1.36, 1.07, 6.43], [8.15, 10.73, 8.62]], "Y": [[0.21, 2.75, 3.83], [2.63, 3.21, 8.42], [2.45, 9.98, 2.65], [5.23, 6.45, 2.91], [1.2, 6.71, 2.47], [9.53, 2.78, 9.98], [3.44, 0.11, 9.4], [7.2, 4.59, 6.84]]}}, "density": {"method": "The volume that VASP's r²SCAN+rVV10 gave after the learned potential's quench.", "known_error": "It was 4% from the measured density (root mean square) in 45 oxide glasses and dense films.", "g_per_cm3": 3.24}, "thermal_conductivity": {"method": "Calculated by the harmonic theory of Allen and Feldman, in r²SCAN+rVV10 without spin, by our plane-wave PAW DFT code. That relaxed the cell's atoms again at its volume, to 0.003 eV/Å, and found its force constants by perturbation theory, at 500 eV and Γ. They were interpolated to 4×4×4 wavevectors, with the long-ranged forces of the Born charges. A mode's diffusivity sums its couplings to the others by the heat flux, and we gave that sum's delta function a Gaussian's standard deviation of 1.6 meV, which is four spacings of the lower half of the modes. The modes have Bose–Einstein statistics, and the structure is frozen at every temperature. Anharmonicity, the long free paths of sound waves, any electrons' heat and a film's interfaces are left out.", "known_error": "It usually reads low, and it failed its check on films. For about 55 bulk oxide glasses at room temperature, it gave a median 0.8 of the measured value, and 0.65 to 1.1 for eight in ten. About a quarter of those were measured as diffusivities, which we multiplied by our own heat capacities. For 19 oxide and nitride films the median was 0.8 too, but that range was 0.5 to 1.6, and it predicted the changes between one laboratory's films no better than assuming none. In–Zn and In–Ga–Zn oxides read 0.45 to 0.75, and no oxide of Hf or Zr could be checked. Other temperatures are nearly unchecked, and the cold values can be much lower still, as Si₃N₄'s was at 100 K.", "at_300_k_w_per_m_k": 0.807, "along_x_y_and_z_at_300_k_w_per_m_k": [0.776, 0.84, 0.804], "by_temperature_w_per_m_k": {"100 K": 0.347, "150 K": 0.514, "200 K": 0.639, "250 K": 0.734, "300 K": 0.807, "400 K": 0.908, "500 K": 0.972, "600 K": 1.01}}, "dielectric_response": {"method": "Perturbation theory in r²SCAN+rVV10 by our DFT code, on a shifted 2×2×2 mesh, with the ions' part from the harmonic modes at Γ. One soft mode can dominate that part in a cell.", "known_error": "These weren't themselves checked against measurements. In 356 oxide cells both constants were a median 2% above those of a method in VASP, whose static constant erred by about 25% against measured oxides. That one was 1.6 to 1.8 times too high for five of nine films with much La or Zr, and only 0.4 to 0.6 of the four highest measured constants, those of Nb₂O₅, SrTa₂O₆, LaLuO₃ and a bismuth borate.", "electronic_dielectric_constant": 3.56, "static_dielectric_constant": 8.97, "mean_born_charges_e": {"B": 2.01, "N": -2.34, "O": -1.99, "Si": 3.14, "Y": 3.71}}, "notes_on_the_results": {"caution": ["In this cell, as last relaxed in r²SCAN+rVV10 by our DFT code, boron has only two neighbours within 2 Å at 1 of 5 sites. The learned potential's fast quench often leaves such atoms, which a real glass needn't have. In r²SCAN+rVV10, cells with them typically have a harmonic mode at 1,800 to 2,100 cm⁻¹, which cells without them lack."]}, "run_times": ["r²SCAN+rVV10 relaxation, perturbation theory with a field and Allen–Feldman sums in our DFT code (99 atoms): 347 s on 16 vCPUs (AMD EPYC)."]}